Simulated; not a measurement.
{"formula": "Sc3Pd2Cu", "space_group": "P4/mmm", "property": "relaxed structure and formation energy", "method": {"name": "r²SCAN", "program": "dft", "known_error": "On alloys and other crystals with few anions or none in our tests, it missed measured formation enthalpies by 0.05 eV per atom and volumes by 1.5% on average. Its competing phases and elements may have used any of our builds. Put on one zero, their energies agreed within 0.13 meV per atom in nine of ten, but about one magnetic run in fifty ended in another state."}, "notes": ["A learned potential took the relaxation's first steps, and DFT finished it. No distortion of lower symmetry was looked for, except any that an order of spins or orbitals brings, so the crystal may be unstable against one.", "The hull is built from a list of measured and predicted phases of these elements, in the same method. Most of those were relaxed by a learned potential and then loosely by DFT, which in a few left the potential's cell as it was.", "In our tests the cohesive energies of 22 transition metals missed by 0.4 eV per atom on average, and a compound carries its elements' errors in proportion.", "The states at the Fermi level are averaged over about 0.1 eV.", "A label such as Sc1 counts that element's sites, in the structure's order.", "The formation energy is relative to hcp Sc (ferromagnetic in r²SCAN, unlike the real metal; the moments lower that metal by about 40 meV per Sc atom), fcc Pd (ferromagnetic in r²SCAN, unlike the real metal; the moments lower that metal by about 10 meV per Pd atom) and fcc Cu.", "Our list of phases has no other structure of this formula, so none was compared."], "values": {"formation_energy_eV_per_atom": -0.697, "energy_above_hull_meV_per_atom": 0, "cohesive_energy_eV_per_atom": 4.73, "band_gap_eV": 0.0, "states_at_fermi_level_per_eV_per_atom": 0.65, "unenhanced_sommerfeld_coefficient_mJ_per_K2_per_mol_of_atoms": 1.52, "density_g_per_cm3": 6.48, "volume_Å3_per_atom": 17.57, "magnetic_order": "none", "dimensions_of_bonding": 3, "is_polar": false, "nearest_neighbours_Å": {"Sc–Cu": 2.81, "Sc–Pd": 2.84}, "neighbours": {"Sc1": "8 Pd at 2.84 Å and 6 Sc (4 at 3.28 and 2 at 3.31 Å)", "Sc2": "4 Cu at 2.81 Å, 4 Pd at 2.86 Å and 6 Sc (1 at 3.19, 4 at 3.28 and 1 at 3.31 Å)", "Pd": "8 Sc (4 at 2.84 and 4 at 2.86 Å), 5 Pd (1 at 3.27 and 4 at 3.28 Å) and 1 Cu at 3.27 Å", "Cu": "8 Sc at 2.81 Å, 2 Pd at 3.27 Å and 4 Cu at 3.28 Å"}, "lowest_mixture_of_other_formulas": [{"formula": "Sc4Pd3Cu", "space_group": "P4/mmm", "share_of_atoms": 0.857, "formation_energy_eV_per_atom": -0.749, "structure_is_from": "Alexandria"}, {"formula": "Sc6PdCu5", "space_group": "Cmmm", "share_of_atoms": 0.143, "formation_energy_eV_per_atom": -0.378, "structure_is_from": "Alexandria"}], "energy_above_that_mixture_meV_per_atom": -1}, "structure": {"cell": {"a": 3.277, "c": 9.813}, "sites": [["Sc", "1a", 0, 0, 0], ["Sc", "2g", 0, 0, 0.3374], ["Pd", "2h", 0.5, 0.5, 0.1665], ["Cu", "1d", 0.5, 0.5, 0.5]], "relaxed_in": "r²SCAN", "before_relaxation": {"source": "a calculated one from the Open Quantum Materials Database", "space_group": "P4/mmm", "cell": {"a": 3.295, "c": 9.89}, "sites": [["Sc", "1a", 0, 0, 0], ["Sc", "2g", 0, 0, 0.3363], ["Pd", "2h", 0.5, 0.5, 0.167], ["Cu", "1d", 0.5, 0.5, 0.5]]}}, "notes_on_the_results": {"notes": ["The relaxed crystal is itself among the listed phases, one from OQMD.", "No lower state came from starting with parallel or opposed spins."]}, "run_times": {"relaxation_and_ground_state": ["The learned potential PET-MAD, first guess at the structure, which DFT may not use (6 atoms): 12 s on 4 vCPUs (AMD EPYC).", "r²SCAN single point, 12 runs: from 7 s (6 atoms, 288 k-points, light settings) to 19 s (12 atoms, 144 k-points, spin-polarised, light settings) on 4 vCPUs (AMD EPYC), summing to 2.5 min.", "r²SCAN relaxation (6 atoms, 384 k-points, 5 steps): 13 s on 4 vCPUs (AMD EPYC).", "r²SCAN single point with band energies (6 atoms, 432 k-points, bands at 205 k-points): 16 s on 4 vCPUs (AMD EPYC).", "Together these used 13 vCPU-minutes."]}}